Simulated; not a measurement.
{"formula": "Ba2AmSbO6", "space_group": "R-3", "property": "refractive index and optical absorption", "method": {"name": "r²SCAN by independent particles, moved to HSE06's gap, without excitons, local fields, phonons or spin–orbit coupling", "program": "dft", "known_error": "In our test on PbTe, whose gap spin–orbit coupling nearly closes, this method falsely made it a solar cell of 28% efficiency."}, "notes": ["Spin–orbit coupling, which is left out, splits a partly filled f shell, and may change the gap and this spectrum markedly.", "The onsets share the error of HSE06's gap. We have no test on such magnets, and in our tests on four magnetic dioxides of actinides HSE06 missed the measured gap by 0.3 eV on average.", "Coordinates of k are in the reciprocal axes of the conventional cell.", "The remaining notes are on the crystal's structure and ground state.", "Nearly all the compounds of Am from which the hull is built are copies of like elements' compounds, so a missing competing phase is likelier than usual.", "A partly filled 5f shell has several states in r²SCAN, and a calculation can end in one that is up to 0.1 eV per atom above the lowest, with another gap and another ranking of the magnetic orders. In our tests against measurement, r²SCAN bound trivalent americium too weakly, by about 0.8 eV for each Am atom, and tetravalent by 0.4. So it can make americium divalent where it really isn't.", "The ground state's moments on americium are the spins alone, without the orbital moments that spin–orbit coupling brings. In trivalent americium, the usual kind, the orbital moment cancels the spin, so americium may really have no moment.", "r²SCAN puts the filled 5f levels of americium too high and the empty ones too low, so the real gap may be much wider than r²SCAN's, as it was by 1.5 to 2 eV in our tests of three dioxides.", "The ground state's two gaps alone don't show whether spin–orbit coupling has inverted the bands.", "With spin–orbit coupling a gap in r²SCAN is usually too narrow, unless the bands are inverted, so it needn't be nearer the real one than the gap without.", "r²SCAN can choose the wrong magnetic order, or give one to a crystal that really has none."], "caution": "Some of these results are doubtful; see the notes after them.", "values": {"refractive_index_at_long_wavelengths": 1.96, "electronic_permittivity": 3.84, "refractive_index_at_589_nm": 2.02, "refractive_index_at_589_nm_by_polarisation": {"across c": 2.01, "along c": 2.03}, "birefringence_at_long_wavelengths": 0.011, "birefringence_at_589_nm": 0.028, "abbe_number": 15, "onset_of_direct_absorption_at_1_per_μm_eV": 2.79, "onset_above_band_gap_eV": 0.08, "onset_of_direct_absorption_at_10_per_μm_eV": 3.21, "direct_absorption_at_589_nm_per_μm": 0, "efficiency_of_an_ideal_solar_cell_0.5_μm_thick_by_direct_absorption_percent": 6.8}, "structure": {"cell": {"a": 6.087, "c": 14.668}, "sites": [["Ba", "6c", 0, 0, 0.2513], ["Am", "3a", 0, 0, 0], ["Sb", "3b", 0, 0, 0.5], ["O", "18f", 0.0266, 0.4715, 0.245]], "relaxed_in": "r²SCAN", "starting_structure": "a guess, made by putting other elements into another crystal's structure, with its cell estimated from like compounds, by learned potentials and a fit to DFT's volumes"}, "ground_state": {"method": "r²SCAN", "program": "dft", "energy_above_hull_meV_per_atom": 0, "magnetic_order": "ferromagnetic"}, "notes_on_the_results": {"notes": ["Spin–orbit coupling takes much of r²SCAN's gap, so this spectrum, which lacks it, may be far from the real one.", "Every transition is moved up by 2.43 eV, which makes the least direct gap 2.77 eV, as in HSE06. The band gap in HSE06 is 2.71 eV, and without phonons nothing is absorbed between the two.", "The transition across r²SCAN's least direct gap, at the zone-boundary point k = (0, 0, 1.5), is forbidden or nearly so: its Kane energy 2|p|²/m is under 0.01 eV. No transition at that point up to 3.0 eV higher has a mean Kane energy of 1 eV.", "The polarisations' onsets lie close together: their spread, from where one reaches 1 per μm to where all do, is 0.01 eV.", "Up to 10 eV, the mean ε₂, smoothed by 0.1 eV, has peaks of 1.2 at 3.2 eV, 1.1 at 5.7 eV and 1.8 at 6.8 eV.", "Sunlight (AM1.5G) offers 3.9 mA/cm² above the band gap of 2.71 eV, of which a film 500 nm thick on a mirror, with no reflection at its front, absorbs 3.1 by direct transitions. With only the radiative loss of a perfect absorber with that gap, a film's efficiency would be 6.8%. That is as uncertain as the absorption near the edge.", "The shift exceeds the gap that it corrects, so the strength of the absorption near the edge is uncertain. Where that absorption is strong, the index is uncertain too, even at long wavelengths. In a magnet one shift for all transitions is crude, and those within an ion's own shell, which colour many such crystals, are missing. With Am, spin–orbit coupling could lower the edge by anything from almost nothing to about 1.2 eV, and no value from this spectrum is corrected for that. If p, d or f levels of Am and Sb form a band edge, spin–orbit coupling mixes them, which can brighten a weak or forbidden transition, though not one that parity forbids. r²SCAN misplaces the f levels of Am, so the transitions from or to them are unreliable."]}, "run_times": {"this_property": ["HSE06 single point with band energies, 2 runs (10 atoms, 50 k-points, bands at 2 k-points, spin-polarised): 47 to 52 s each on 16 vCPUs (AMD EPYC).", "PBEsol+U single point, 2 runs (10 atoms, 16 k-points, spin-polarised): 6 to 8 s each on 4 vCPUs (Intel Xeon).", "PBEsol+U search for the lowest filling of the orbitals (10 atoms, 16 k-points, spin-polarised, light settings): 20 s on 4 vCPUs (Intel Xeon).", "r²SCAN single point with independent-particle optics, 2 runs (10 atoms, 8×8×8 k-mesh, spin-polarised): 45 s (1 k-point for the optics, 35 empty bands) and 9.3 min (55 empty bands, k·p interpolation between the k-points) on 16 vCPUs (Intel Xeon).", "Together these used 3.2 vCPU-hours."]}}